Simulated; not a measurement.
{"property": "core-level binding energies and their shifts (XPS)", "surface": "hydroxylated anatase TiO₂(001), with 4.7 terminal OH per nm²", "species": "HfCp(NMe2)3 ((cyclopentadienyl)tris(dimethylamido)hafnium), adsorbed whole. 1 of its N is bonded to 1 Ti of the surface.", "structure_from": "r²SCAN+rVV10 in our DFT code relaxed it, after a search with a learned potential. It's the lowest structure found in which the adsorbate stays whole, but the search also met a lower product of a reaction. In that functional it lies at -1.00 eV from the clean slab and the free adsorbate.", "series": ["Core levels after adsorption of compounds of Hf on hydroxylated anatase TiO₂(001), with 4.7 terminal OH per nm², changing the ligands", "Core levels after adsorption of HfCp(NMe2)3 on hydroxylated crystalline oxides, changing the oxide"], "slab": "The slab was cut from the bulk crystal, with 4 trilayers, of which the lowest 2 are held. Split water has opened every third row of its Ti–O–Ti bridges, at places that were sought with the learned potential PET-MAD and ranked in r²SCAN+rVV10. Its back has the same ending, which is held too. Here its cell has 35 H, 78 O, 36 Ti, Hf, 11 C and 3 N in all, on 1.28 nm², which makes 0.78 of the added species per nm². The spacing of the opened rows is this cell's, and the slab leaves out the real clean face's reconstruction. One OH in six gives no hydrogen bond.", "definition": "A binding energy is the energy that takes one electron out of that atom's core shell, with the other electrons relaxed and the nuclei held, as in the main line of an X-ray photoelectron spectrum (XPS). It counts from the clean face's vacuum level, with the substrate's own lines held where they are on the clean face, as spectra are aligned in practice. A measured spectrum counts from the sample's Fermi level, and so lies several eV lower, so it's the distances between the lines here, the substrate's included, that compare with one. A shift is this line less the other, so that a positive one is a higher binding energy. Its initial-state part is the change in the depth of the shell's Kohn–Sham level without a hole, and its final-state part is the rest, which is negative where the hole is better screened. Satellites, multiplets and vibrations are left out.", "method": "Plane-wave PAW DFT in VASP 6.6.1, in r²SCAN, HSE06 and PBEsol, all on that one structure, with a cutoff of 450 eV, real-space projectors, Gaussian smearing of 0.05 eV, a shifted 2×2 mesh, and the Coulomb kernel cut off across the vacuum. The PAW files are H, O, Ti_sv, Hf_sv_GW, C and N_GW. Each energy is the difference of two self-consistent total energies, with and without the hole (ΔSCF). The hole is spherical and has no spin, and the rest of the core is frozen. The runs have no spin. The electron leaves the slab. Our own classical correction turns the thin slab, with a hole in every cell, into a thick solid with one hole. It treats the hole as a charge in a layered dielectric (after Komsa and Pasquarello, Phys. Rev. Lett. 110, 095505, 2013), whose permittivity is the slab's own answer to a field in r²SCAN. With a hole the bands' fillings are held, with few or no empty bands, so VASP's warnings of too few bands and of their order are expected. The energy is minimised until a step gains under 3 meV, or for at most 16 steps (twice, if those still gain over 30), in PBEsol from the ground state's orbitals, and then in each other functional from the last one's. That aims at the state which grows out of the ground state, though where the hole pulls an empty level down, electrons can drift into it. HSE06 took one point of that mesh, plus r²SCAN's change from there to the whole mesh. Charges are Bader's, from critic2, and count the hole's own. They're only a rough guide to a shift, since a hole makes its atom's basin swell, and the border between two atoms of one element moves easily. So a species' gain of Bader electrons overstates what the hole draws from the slab, most of all where its atom is bonded to the surface. A bond here is a distance within about 0.4 Å of the sum of two covalent radii.", "scale": "The calculation gives only differences, so each functional is made to match one measured line of each element, which no shift depends on: Hf 4f7/2 at 14.2 eV from the Fermi level in hafnium (as given by the X-Ray Data Booklet), with HSE06 made to match r²SCAN on HfCl4 gas instead; N 1s at 405.52 eV in NH3 gas (as given by Jana and Herbert, 2023); C 1s at 290.84 eV in CH4 gas (as given by Wang and Chong, 2025); Ti 2p3/2 at 453.8 eV from the Fermi level in titanium (as given by the X-Ray Data Booklet), with HSE06 made to match r²SCAN on TiCl4 gas instead; O 1s at 539.9 eV in H2O gas (as given by Ozaki et al., 2016). ", "known_errors": "Our lab check was on OH, water and small molecules on oxides, half of them on TiO₂. r²SCAN missed 14 measured shifts between two lines of one element in one sample by 0.30 eV on average, or 11% of their mean size (HSE06 by 0.31 eV and PBEsol by 0.29 eV), and by 1.1 at most, and had the right sign in 14 of the 14 of 0.2 eV or more. It missed 4 distances between lines of unlike elements by 0.34 eV on average, or 0.16% (HSE06 by 0.26 eV and PBEsol by 0.53 eV), and by 0.5 at most. That met our own marks. It had no case like this one, with such a species on this sort of substrate, so these values' errors may be larger. A transition metal's own line in a compound is less sure: r²SCAN missed 6 measured shifts of Ti, Cr, Fe and Co between gases by 0.45 eV on average, or 18% (HSE06 by 0.30 eV). The scale of Hf and Ti is set in a metallic crystal, and carries over to other materials less well. On such scales r²SCAN's binding energies of gases were off from measurements by -0.1 to +0.1 eV for Sn, -1.2 to -0.3 eV for Ti, -1.1 to -0.3 eV for Cr, +0.3 to +0.4 eV for Fe and +0.2 to +0.9 eV for Co (at most 0.3%), and no other element was tested. A distance between such a line and another element's has that error too, and shifts between like compounds should be surer. On the molecules by which we chose the PAW files, r²SCAN's shifts differed on average from those of all-electron PySCF, whose whole core relaxes, by 0.04 eV for Hf (2%; 3 molecules; 0.25 eV in the final-state part alone), 0.04 eV for N (1%; 8 molecules; 0.02 eV in the final-state part alone), 0.05 eV for C (1%; 10 molecules; 0.03 eV in the final-state part alone), 0.09 eV for Ti (3%; 3 molecules; 0.10 eV in the final-state part alone) and 0.03 eV for O (2%; 8 molecules; 0.05 eV in the final-state part alone). In tests on a few insulators and semiconductors, a line moved by 0.03 eV on average and 0.16 at most with the holes twice as far apart, at the same coverage (21 holes, in PBEsol); by 0.03 eV on average and 0.10 at most with a thicker slab (9 holes, in PBEsol); by 0.01 eV on average and 0.08 at most with a finer k-mesh (15 holes, in PBEsol); by 0.03 eV on average and 0.13 at most with a cutoff of 600 eV and exact projectors (9 holes, in r²SCAN). Between our thin slabs of one compound, the distance of the substrate's own lines from each other varies by up to about 0.4 eV (0.7 in SrTiO₃). No shift of a surface species from a free molecule was checked against measurements, and such a one also has the error of the face's vacuum level. The lines are for this coverage, and include the field of the species in the other cells. In three PBEsol tests outside metals, a quarter of the coverage moved a line by 0.14 to 0.37 eV, or 14 to 27% of the species' change to the vacuum level. A line also depends on its structure: bonds 0.02 Å shorter moved one molecule's Hf 4f by 0.22 eV.", "substrate": {"about": "Its own lines are of a hole on one atom near the clean slab's middle, which is only 5 Å under its outermost atoms, moved by their initial-state shifts to the mean of that element's atoms there.", "binding_energy_eV": {"Ti 2p3/2": {"r²SCAN": 463.5, "HSE06": 463.84, "PBEsol": 463.03}, "O 1s": {"r²SCAN": 535.65, "HSE06": 535.76, "PBEsol": 535.69}}, "standard_deviation_of_those_atoms'_levels_in_r²SCAN_eV": {"Ti": 0.06, "O": 0.12}, "electronic_permittivity_in_the_slab's_middle_in_r²SCAN": 5.7, "change_of_the_vacuum_level_from_the_clean_face's_in_r²SCAN_eV": -1.11}, "lines": [{"line": "Hf 4f7/2", "atom": "Hf1", "which_is": "Hf in HfCp(NMe2)3, bonded to 3 N and 5 C", "atoms_like_it_with_itself": 1, "bond_lengths_ang": {"N": [2.03, 2.05, 2.21], "C": [2.48, 2.49, 2.52, 2.53, 2.55]}, "height_over_the_clean_face's_outermost_heavy_atom_ang": 2.6, "binding_energy_eV": {"r²SCAN": 21.16, "HSE06": 21.13, "PBEsol": 20.82}, "shifts": [{"from": "free HfCp(NMe2)3's Hf bonded to 3 N and 5 C", "eV": {"r²SCAN": 0.71, "HSE06": 0.74, "PBEsol": 0.65}, "initial-state_part_in_r²SCAN_eV": 1.66, "final-state_part_in_r²SCAN_eV": -0.95}], "in_r²SCAN": {"bader_charge_without_and_with_the_hole_e": [2.27, 2.21], "species'_gain_of_bader_electrons_with_the_hole": 0.13, "correction_for_the_hole's_images_already_included_eV": 3.1}}, {"line": "N 1s", "atom": "N2", "which_is": "N in HfCp(NMe2)3, bonded to 2 C and Hf, and to Ti of the surface", "atoms_like_it_with_itself": 1, "bond_lengths_ang": {"C": [1.48, 1.48], "Hf": [2.21], "surface Ti": [2.24]}, "height_over_the_clean_face's_outermost_heavy_atom_ang": 0.7, "binding_energy_eV": {"r²SCAN": 403.8, "HSE06": 403.93, "PBEsol": 403.9}, "shifts": [{"from": "free HfCp(NMe2)3's N bonded to 2 C and Hf (the mean of 3 such atoms, at 402.88 eV in r²SCAN, which lie from 402.71 to 402.98)", "eV": {"r²SCAN": 0.93, "HSE06": 1.06, "PBEsol": 0.82}, "initial-state_part_in_r²SCAN_eV": 2.23, "final-state_part_in_r²SCAN_eV": -1.3}], "in_r²SCAN": {"bader_charge_without_and_with_the_hole_e": [-1.22, -1.19], "species'_gain_of_bader_electrons_with_the_hole": 0.21, "correction_for_the_hole's_images_already_included_eV": 2.89}}, {"line": "C 1s", "atom": "C3", "which_is": "C in HfCp(NMe2)3, bonded to 3 H and N", "atoms_like_it_with_itself": 2, "bond_lengths_ang": {"H": [1.09, 1.09, 1.1], "N": [1.45]}, "height_over_the_clean_face's_outermost_heavy_atom_ang": 2.0, "binding_energy_eV": {"r²SCAN": 290.28, "HSE06": 290.31, "PBEsol": 290.22}, "shifts": [{"from": "free HfCp(NMe2)3's C bonded to 3 H and N", "eV": {"r²SCAN": -0.47, "HSE06": -0.45, "PBEsol": -0.51}, "initial-state_part_in_r²SCAN_eV": 0.57, "final-state_part_in_r²SCAN_eV": -1.04}], "in_r²SCAN": {"bader_charge_without_and_with_the_hole_e": [0.41, -0.73], "species'_gain_of_bader_electrons_with_the_hole": 0.08, "range_of_the_like_atoms'_initial-state_shifts_from_this_one_eV": [0.0, 0.25], "correction_for_the_hole's_images_already_included_eV": 3.01}}, {"line": "C 1s", "atom": "C4", "which_is": "C in HfCp(NMe2)3, bonded to 3 H and N", "atoms_like_it_with_itself": 4, "bond_lengths_ang": {"H": [1.09, 1.1, 1.1], "N": [1.45]}, "height_over_the_clean_face's_outermost_heavy_atom_ang": 5.4, "binding_energy_eV": {"r²SCAN": 291.24, "HSE06": 291.28, "PBEsol": 291.18}, "shifts": [{"from": "free HfCp(NMe2)3's C bonded to 3 H and N", "eV": {"r²SCAN": 0.49, "HSE06": 0.52, "PBEsol": 0.45}, "initial-state_part_in_r²SCAN_eV": 1.28, "final-state_part_in_r²SCAN_eV": -0.79}], "in_r²SCAN": {"bader_charge_without_and_with_the_hole_e": [0.38, -0.75], "species'_gain_of_bader_electrons_with_the_hole": 0.11, "range_of_the_like_atoms'_initial-state_shifts_from_this_one_eV": [-0.03, 0.24], "correction_for_the_hole's_images_already_included_eV": 3.4}}, {"line": "N 1s", "atom": "N5", "which_is": "N in HfCp(NMe2)3, bonded to 2 C and Hf", "atoms_like_it_with_itself": 2, "bond_lengths_ang": {"C": [1.45, 1.46], "Hf": [2.03]}, "height_over_the_clean_face's_outermost_heavy_atom_ang": 2.5, "binding_energy_eV": {"r²SCAN": 402.94, "HSE06": 402.98, "PBEsol": 403.1}, "shifts": [{"from": "free HfCp(NMe2)3's N bonded to 2 C and Hf (the mean of 3 such atoms, at 402.88 eV in r²SCAN, which lie from 402.71 to 402.98)", "eV": {"r²SCAN": 0.07, "HSE06": 0.11, "PBEsol": 0.02}, "initial-state_part_in_r²SCAN_eV": 1.13, "final-state_part_in_r²SCAN_eV": -1.06}], "in_r²SCAN": {"bader_charge_without_and_with_the_hole_e": [-1.27, -1.19], "species'_gain_of_bader_electrons_with_the_hole": 0.11, "range_of_the_like_atoms'_initial-state_shifts_from_this_one_eV": [0.0, 0.14], "correction_for_the_hole's_images_already_included_eV": 3.07}}, {"line": "C 1s", "atom": "C6", "which_is": "C in HfCp(NMe2)3, bonded to H, 2 C and Hf", "atoms_like_it_with_itself": 5, "bond_lengths_ang": {"H": [1.08], "C": [1.42, 1.42], "Hf": [2.48]}, "height_over_the_clean_face's_outermost_heavy_atom_ang": 3.1, "binding_energy_eV": {"r²SCAN": 290.21, "HSE06": 290.34, "PBEsol": 290.22}, "shifts": [{"from": "free HfCp(NMe2)3's C bonded to H, 2 C and Hf", "eV": {"r²SCAN": 0.28, "HSE06": 0.31, "PBEsol": 0.24}, "initial-state_part_in_r²SCAN_eV": 1.16, "final-state_part_in_r²SCAN_eV": -0.88}], "in_r²SCAN": {"bader_charge_without_and_with_the_hole_e": [-0.16, -1.28], "species'_gain_of_bader_electrons_with_the_hole": 0.1, "range_of_the_like_atoms'_initial-state_shifts_from_this_one_eV": [-0.15, 0.02], "correction_for_the_hole's_images_already_included_eV": 3.12}}, {"line": "Ti 2p3/2", "atom": "Ti7", "which_is": "surface Ti bonded to 5 O, and to N of the species", "atoms_like_it_with_itself": 1, "bond_lengths_ang": {"O": [1.83, 1.87, 1.9, 2.01, 2.09], "species N": [2.24]}, "height_over_the_clean_face's_outermost_heavy_atom_ang": -1.4, "doubt": "Its energy was slow to settle, probably as electrons drifted into a level that the hole pulls down. So every functional's value may include some or all of that transfer, and a measured line may be split, or lie higher. ", "binding_energy_eV": {"r²SCAN": 463.16, "HSE06": 463.55, "PBEsol": 462.82}, "shifts": [{"from": "the substrate's own line", "eV": {"r²SCAN": -0.34, "HSE06": -0.29, "PBEsol": -0.22}, "initial-state_part_in_r²SCAN_eV": -0.22, "final-state_part_in_r²SCAN_eV": -0.12}], "in_r²SCAN": {"bader_charge_without_and_with_the_hole_e": [2.32, 2.08], "correction_for_the_hole's_images_already_included_eV": 2.81}}], "agreement_of_the_functionals": {"shifts_whose_sign_they_agree_on": 6, "shifts_whose_sign_they_disagree_on": 0, "other_shifts_within_0.1_eV_of_zero_in_one_or_more": 1, "their_mean_span": "0.11 eV, or 23% of the shifts' mean size"}, "clean_face's_top_atoms'_binding_energies_in_r²SCAN_eV": ["Ti bonded to 5 O, 1.7 Å deep: 463.21"], "structure": {"about": "In Å, with z along the outward normal. The atoms with lines are numbered, and the rest of the species and the slab's nearest atoms follow.", "cell_ang": [[11.325, 0.0, 0.0], [0.0, 11.325, 0.0], [0.0, 0.0, 28.0]], "atoms": ["Hf1 0.00 0.00 0.00", "N2 1.12 0.44 -1.85", "C3 -1.46 -2.75 -0.59", "C4 0.55 -0.45 2.89", "N5 -0.34 -2.00 -0.06", "C6 -2.40 0.21 0.59", "Ti7 0.50 0.28 -3.99", "C -1.74 1.27 1.26", "C -1.27 2.17 0.28", "C -1.64 1.68 -0.99", "C -2.35 0.47 -0.80", "H -2.87 -0.65 1.06", "H -1.60 1.37 2.32", "H -0.70 3.07 0.46", "H -1.42 2.13 -1.95", "H -2.76 -0.17 -1.57", "N 1.17 0.07 1.68", "C 2.49 0.59 1.99", "H 1.18 -1.23 3.35", "H 0.40 0.33 3.65", "H -0.41 -0.91 2.67", "H 3.00 0.94 1.09", "H 2.44 1.44 2.69", "H 3.12 -0.18 2.45", "C 2.16 -0.54 -1.50", "C 1.58 1.75 -1.35", "H 2.21 -0.73 -0.40", "H 1.98 -1.49 -1.99", "H 3.16 -0.17 -1.74", "H 0.91 2.55 -1.65", "H 1.64 1.78 -0.24", "H 2.60 1.98 -1.70", "C 0.62 -2.93 0.53", "H -2.00 -3.28 0.21", "H -2.16 -2.12 -1.12", "H -1.11 -3.51 -1.30", "H 1.46 -2.41 0.98", "H 1.00 -3.62 -0.24", "H 0.13 -3.54 1.30", "O 0.27 -1.47 -3.53", "O 0.28 2.13 -3.77", "O 2.32 0.27 -4.53", "O -1.43 0.30 -4.56", "O 0.45 0.28 -6.08", "O -3.37 -1.38 -3.52", "O 4.19 1.98 -3.49", "O 4.32 -1.34 -3.52", "O 0.09 4.71 -2.54", "O -3.33 1.98 -3.58", "O 0.85 -4.20 -2.74", "H 0.57 -5.15 -2.58", "O -3.38 7.21 -2.62", "H -0.85 4.77 -2.30", "Ti 4.23 0.32 -4.28", "Ti -3.30 0.27 -4.31", "Ti 0.40 3.80 -4.17", "H 2.80 -4.19 -2.59", "H -3.34 6.22 -2.54", "O 2.32 -3.03 -4.63", "Ti 2.26 0.32 -6.54", "Ti 0.43 -3.13 -4.13", "Ti -1.37 0.31 -6.53", "O -3.26 4.62 -2.54"]}, "run_times": ["the ground state of a slab in VASP, in PBEsol and then r²SCAN, with its answer to a field (164 atoms): 1,505 s on 16 vCPUs (Intel Xeon).", "the ground state of a slab in VASP, in PBEsol and then r²SCAN and then HSE06 (164 atoms): 6,871 s on 16 vCPUs (AMD EPYC).", "a core hole of a slab in VASP, in PBEsol and then r²SCAN, 7 runs (164 atoms): 835 to 1,152 s each on 16 vCPUs (AMD EPYC, Intel Xeon).", "a core hole of a slab in VASP, in PBEsol and then r²SCAN and then HSE06, 7 runs (164 atoms): 3,113 to 5,793 s each on 16 vCPUs (AMD EPYC, Intel Xeon)."]}